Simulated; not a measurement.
{"formula": "CrMn2Ir", "space_group": "P4/mmm", "property": "Bader charges", "method": {"name": "r²SCAN, with Bader's analysis of the density", "program": "our DFT code", "known_error": "In our tests on over 100 crystals, our DFT code's and VASP's mean charges of an element differed by 0.01 e in the median, and by about 0.3 e at most, in perchlorates, where our DFT code's match a calculation with all the electrons."}, "notes": ["A Bader charge is not an oxidation state: in a salt it's usually smaller, and in an alloy it also counts how the atoms share the space.", "Our own script averages the atoms' charges, and gives any maximum of the density on a bond between two like atoms of a non-metal or metalloid to those atoms.", "Electrons between the atoms, as in an electride, count as an atom's unless the density has a maximum there.", "The values leave out spin–orbit coupling.", "The remaining notes are on the crystal's structure and ground state.", "r²SCAN puts the magnetic metals Cr, Fe and Co too low in energy beside many of their compounds, so one that has been made can seem unstable, most of all where that element is among its competing phases.", "r²SCAN can give a metal moments that are too large, or that the real one lacks, and can choose the wrong order.", "r²SCAN's large moments on Mn made several metals' volumes over 5% too large in our tests."], "caution": "The crystal's structure or ground state is in some doubt; see the notes after the results.", "structure": {"cell": {"a": 4.133, "c": 3.282}, "sites": [["Cr", "1a", 0, 0, 0], ["Mn", "2e", 0, 0.5, 0.5], ["Ir", "1c", 0.5, 0.5, 0]], "relaxed_in": "r²SCAN", "starting_structure": "a calculated one from the Alexandria database"}, "values": {"mean_charges_e": {"Cr": 0.49, "Mn": 0.54, "Ir": -1.57}, "mean_basin_volumes_Å3": {"Cr": 12.1, "Mn": 11.4, "Ir": 21.1}}, "ground_state": {"method": "r²SCAN", "program": "our DFT code", "energy_above_hull_meV_per_atom": 7, "magnetic_order": "ferrimagnetic"}, "notes_on_the_results": {"notes": ["The remaining notes are on the crystal's structure and ground state.", "The crystal's relaxation moved far from the starting structure.", "The crystal lies 7 meV per atom above another structure of this formula, one built by analogy with a form of CrMn₂Co, in space group Fm-3m."]}, "run_times": {"this_property": ["Our DFT code, r²SCAN single point with Bader charges (4 atoms, 3,584 k-points, spin-polarised): 69 s on 4 vCPUs (AMD EPYC)."]}}